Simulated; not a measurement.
{"formula": "GdCoSi2", "space_group": "Cmcm", "property": "electric field gradients and quadrupole couplings", "method": {"name": "r²SCAN", "program": "dft", "known_error": "In our tests on 74 crystals, none a known magnet or with a U, 83 quadrupole couplings lay typically 10% from the measured ones, but small ones can be far off, and in four salts with nearly degenerate d orbitals Fe's Mössbauer splittings were mostly 1.6 to 3 times too large."}, "notes": ["The gradients are for atoms at rest. Vzz is the tensor's principal value of largest size. A coupling is the size of eQVzz/h, for the isotope's tabulated quadrupole moment Q (Stone, IAEA, INDC(NDS)-0833, 2021). A site's number counts its element's sites in the structure's order.", "Spin–orbit coupling is left out, which can move the gradients at and beside Gd. In our tests it moved some heavy elements' by next to nothing, and Bi's in Bi₂Se₃ by over half.", "The gradient at Gd is less sure than the known error says: in our tests on three metals, Gd's was 0.4 to 1.6 times the measured one.", "The gradients are those of the magnetic state, whose order, uneven filling of the orbitals or slight distortion can give a site a gradient or an asymmetry that the structure's symmetry forbids. Where it makes a site's atoms differ, the largest is given. An NQR line leaves out the hyperfine field of that order, which would split it.", "The remaining notes are on the crystal's structure and ground state.", "r²SCAN can choose the wrong magnetic order in a metal."], "caution": "Some of these results are doubtful; see the notes after them.", "structure": {"cell": {"a": 4.052, "b": 16.2, "c": 3.983}, "sites": [["Gd", "4c", 0, 0.1082, 0.25], ["Co", "4c", 0, 0.3201, 0.25], ["Si", "4c", 0, 0.457, 0.25], ["Si", "4c", 0, 0.75, 0.25]], "relaxed_in": "r²SCAN", "starting_structure": "a calculated one from the Open Quantum Materials Database"}, "values": {"sites": {"Gd": {"Vzz_1e21_V_per_m2": 6.66, "asymmetry": 0.31, "isotope": "155Gd", "quadrupole_coupling_size_MHz": 205, "highest_NQR_line_MHz": 104}, "Co": {"Vzz_1e21_V_per_m2": -0.59, "asymmetry": 0.29, "Vzz_axis": "along c", "isotope": "59Co", "quadrupole_coupling_size_MHz": 6.0, "highest_NQR_line_MHz": 1.27}, "Si1": {"Vzz_1e21_V_per_m2": 2.61, "asymmetry": 0.66}, "Si2": {"Vzz_1e21_V_per_m2": -2.28, "asymmetry": 0.44}}}, "ground_state": {"method": "r²SCAN", "program": "dft", "energy_above_hull_meV_per_atom": 0, "magnetic_order": "antiferromagnetic"}, "notes_on_the_results": {"notes": ["At Co, a coarser mesh of k-points changes the gradient by 10%.", "By Löwdin's projections, Co's d orbitals hold 8.06 electrons, and dxy + dx²−y² − (dxz + dyz)/2 − dz² is −0.01, with z along the axis of Vzz. These counts move charge from anions to cations, so they compare only between sites with like neighbours, and to about 0.03 electron. A positive imbalance makes Vzz more positive, but uneven p orbitals, which aren't counted, often outweigh it.", "At Gd, Si1 and Si2, a coarser mesh of k-points may change the gradient by up to a quarter, or by 0.04 × 10²¹ V/m² where it is small."]}, "run_times": {"this_property": ["r²SCAN single point with electric field gradients, 2 runs (16 atoms, spin-polarised): 2.2 min (405 k-points) and 3.6 min (792 k-points) on 16 vCPUs (AMD EPYC).", "r²SCAN single point (16 atoms, 384 k-points, spin-polarised): 3.0 min on 16 vCPUs (AMD EPYC).", "Together these used 2.3 vCPU-hours."]}}